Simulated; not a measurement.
{"formula": "Ba3InZr2O9", "space_group": "P-3m1", "property": "relaxed structure and formation energy", "method": {"name": "r²SCAN", "program": "dft", "known_error": "On oxides and halides in our tests, it missed measured formation enthalpies by 0.07 eV per atom and volumes by 1% on average. Its competing phases and elements may have used any of our builds. Put on one zero, their energies agreed within 0.13 meV per atom in nine of ten, but about one magnetic run in fifty ended in another state."}, "notes": ["A learned potential took the relaxation's first steps, and DFT finished it. No distortion of lower symmetry was looked for, except any that an order of spins or orbitals brings, so the crystal may be unstable against one.", "The hull is built from a list of measured and predicted phases of these elements, in the same method. Most of those were relaxed by a learned potential and then loosely by DFT, which in a few left the potential's cell as it was.", "In our tests the cohesive energies of 22 transition metals missed by 0.4 eV per atom on average, and a compound carries its elements' errors in proportion.", "The states at the Fermi level are averaged over about 0.1 eV.", "A label such as Ba1 counts that element's sites, in the structure's order.", "Our list of phases has no other structure of this formula, so none was compared.", "r²SCAN can give a metal moments that are too large, or that the real one lacks, and can choose the wrong order."], "caution": "Some of these results are doubtful; see the notes after them.", "values": {"formation_energy_eV_per_atom": -3.068, "energy_above_hull_meV_per_atom": 45, "cohesive_energy_eV_per_atom": 6.1, "band_gap_eV": 0.0, "states_at_fermi_level_per_eV_per_atom": 0.49, "unenhanced_sommerfeld_coefficient_mJ_per_K2_per_mol_of_atoms": 1.14, "density_g_per_cm3": 6.27, "volume_Å3_per_atom": 15.07, "magnetic_order": "ferromagnetic", "kind_of_order_is_decided_in_this_method": false, "net_moment_μB_per_formula_unit": 1.0, "dimensions_of_bonding": 3, "is_polar": false, "nearest_neighbours_Å": {"Zr–O": 2.07, "In–O": 2.15, "Ba–O": 2.97}, "neighbours": {"Ba1": "12 O at 2.98 Å [BaO₁₂ cuboctahedron]", "Ba2": "12 O (3 at 2.97, 6 at 2.99 and 3 at 3.02 Å) [BaO₁₂ cuboctahedron]", "In": "6 O at 2.15 Å [InO₆ octahedron]", "Zr": "6 O (3 at 2.07 and 3 at 2.11 Å) [ZrO₆ octahedron]", "O1": "2 Zr at 2.11 Å (180° apart) and 4 Ba (2 at 2.98 and 2 at 3.02 Å)", "O2": "1 Zr at 2.07 Å, 1 In at 2.15 Å (Zr–O–In 179°) and 4 Ba (1 at 2.97, 1 at 2.98 and 2 at 2.99 Å)"}, "shortest_distances_of_other_pairs_Å": {"Ba–Zr": 3.62, "Ba–In": 3.64}, "lowest_mixture_of_other_formulas": [{"formula": "BaZrO3", "space_group": "Pm-3m", "share_of_atoms": 0.667, "formation_energy_eV_per_atom": -3.596, "structure_is_from": "the Materials Project"}, {"formula": "BaIn2O4", "space_group": "P2_1/m", "share_of_atoms": 0.233, "formation_energy_eV_per_atom": -2.17, "structure_is_from": "OQMD"}, {"formula": "BaO2", "space_group": "I4/mmm", "share_of_atoms": 0.1, "formation_energy_eV_per_atom": -2.087, "structure_is_from": "the Materials Project"}], "energy_above_that_mixture_meV_per_atom": 45}, "structure": {"cell": {"a": 5.969, "c": 7.325}, "sites": [["Ba", "1a", 0, 0, 0], ["Ba", "2d", "1/3", "2/3", 0.3382], ["In", "1b", 0, 0, 0.5], ["Zr", "2d", "1/3", "2/3", 0.8329], ["O", "3e", 0.5, 0, 0], ["O", "6i", 0.1695, 0.8305, 0.6709]], "relaxed_in": "r²SCAN", "before_relaxation": {"source": "a calculated one from the Alexandria database", "space_group": "P-3m1", "cell": {"a": 6.043, "c": 7.415}, "sites": [["Ba", "1a", 0, 0, 0], ["Ba", "2d", "1/3", "2/3", 0.3378], ["In", "1b", 0, 0, 0.5], ["Zr", "2d", "1/3", "2/3", 0.8324], ["O", "3e", 0.5, 0, 0], ["O", "6i", 0.1694, 0.8306, 0.671]]}}, "notes_on_the_results": {"notes": ["Through its 12 O, Ba1 shares faces with 6 Ba, 2 In and 6 Zr, and corners with 12 Ba. Through its 12 O, Ba2 shares faces with 6 Ba, 3 In and 5 Zr, and corners with 12 Ba. Through its 6 O, In shares faces with 8 Ba, and corners with 6 Zr. Through its 6 O, Zr shares faces with 8 Ba, and corners with 3 In and 3 Zr (Zr–O–Zr 180°).", "The formation energy is relative to bcc Ba, tetragonal In, ω-Zr (lower in r²SCAN than its usual form) and O₂ molecules.", "The magnetic order is undecided, since the lowest states are too close to rank with confidence.", "Its Fermi level lies about 0.2 eV below a gap of about 4.6 eV, with 1 hole between them for every 15 atoms. The crystal's carriers and moments are those of holes in its anions' p bands. A functional without exact exchange spreads such holes too far, and so can a hybrid on the same symmetric structure. A real crystal would probably trap them, on single anions or in bonds between two, and not be a magnetic metal."]}, "run_times": {"relaxation_and_ground_state": ["The learned potential PET-MAD, first guess at the structure, which DFT may not use (15 atoms): 9 s on 4 vCPUs (Intel Xeon).", "r²SCAN single point, 4 runs (15 atoms): from 8 s (144 k-points, light settings) to 36 s (144 k-points, spin-polarised, light settings) on 4 vCPUs, summing to 81 s.", "r²SCAN single point, 6 runs: from 7 s (15 atoms, 525 k-points) to 23 s (30 atoms, 72 k-points, spin-polarised, light settings) on 16 vCPUs (AMD EPYC), summing to 70 s.", "r²SCAN relaxation (15 atoms, 240 k-points, spin-polarised, 5 steps): 11 s on 16 vCPUs (AMD EPYC).", "r²SCAN single point with band energies, 2 runs (15 atoms, 525 k-points, spin-polarised): 15 s (bands at 31 k-points) and 26 s (bands at 117 k-points) on 16 vCPUs (AMD EPYC).", "Together these used 39 vCPU-minutes."]}}